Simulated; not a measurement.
{"formula": "Ru", "space_group": "P6_3/mmc", "property": "dilute substitutional solute", "of": {"solute": "Ge"}, "method": {"name": "r²SCAN supercell, relaxed in a fixed cell and corrected for its strain", "program": "dft", "known_error": "In pure non-magnetic metals, plain r²SCAN missed 22 measured heats of solution by 0.13 eV on average and up to 0.5, 32 changes of volume by 0.6 Å³ and up to 3.8, with transition metals' the worst, and 18 bindings with a vacancy by 0.07 eV and up to 0.2, and all three heats at saturation were 0.3 to 0.7 eV too high."}, "notes": ["One atom of Ge took the place of one of Ru in a supercell of 48 atoms that repeats every 9.4 Å, and the atoms were relaxed in the fixed cell.", "No site between the atoms was calculated. Each relaxation kept its starting symmetry, so a lower form with less would have been missed. Zero-point motion and the entropy of vibrations are left out."], "values": {"replaces": "Ru", "heat_of_solution_from_its_element_eV": 0.27, "heat_of_solution_at_saturation_eV": 0.82, "change_of_volume_Å3_per_solute_atom": 1.0, "strongest_binding_with_a_neighbouring_vacancy_eV": 0.45}, "structure": {"cell": {"a": 2.704, "c": 4.261}, "sites": [["Ru", "2c", "1/3", "2/3", 0.25]], "relaxed_in": "r²SCAN", "starting_structure": "a measured one from the Crystallography Open Database"}, "ground_state": {"method": "r²SCAN", "program": "dft", "energy_above_hull_meV_per_atom": 0, "magnetic_order": "none"}, "notes_on_the_results": {"notes": ["Its heat of solution is 0.27 eV, counted from Ge (space group Fd-3m). At saturation the heat is 0.82 eV, with a chemical potential, counted from the element at 0 K, of −0.54 eV for Ge, in equilibrium with solid Ru₂Ge₃ from the Materials Project. The higher that is, the less dissolves.", "Relaxing moves the nearest atoms: 12 Ru by 0.02 Å outwards on average. By the cell's stress and the host's bulk modulus, each atom of Ge would swell the crystal by 1.0 Å³, or 7% of a mean atom's volume. No moment was put on the solute.", "Its binding energy with a vacancy of Ru at 2.64 Å is 0.45 eV, so they attract. There the Ge moves 0.10 Å towards the empty site. With other neighbours it is 0.43 eV for Ru at 2.70 Å. Each is counted from the solute and the vacancy in cells of their own, with every cell corrected for its strain."]}, "run_times": {"this_property": ["Choice of a supercell: 3 s on 16 vCPUs (AMD EPYC).", "r²SCAN single point, 3 runs (2 atoms, 5,184 k-points): 7 to 11 s each on 4 vCPUs (AMD EPYC), summing to 25 s.", "r²SCAN single point, 8 runs: from 49 s (48 atoms, 3×3×3 k-mesh, spin-polarised) to 4.3 min (47 atoms, 6×6×6 k-mesh) on 16 vCPUs (AMD EPYC), summing to 17 min.", "r²SCAN relaxation in a fixed cell, 8 runs (3×3×3 k-mesh): from 25 s (48 atoms, 4 steps) to 79 s (47 atoms, 5 steps) on 16 vCPUs (AMD EPYC), summing to 6.4 min.", "Together these used 6.2 vCPU-hours.", "Its runs, timed or not, include those on the perfect crystal, but not any shared ones behind its elements' energies and its competing phases."]}}